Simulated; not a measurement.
{"formula": "TlAgTeO3", "space_group": "Iba2", "property": "orbital make-up of the electronic states", "method": {"name": "r²SCAN+rVV10, with Löwdin's projections of the states", "program": "our DFT code", "known_error": "In our tests on 61 crystals, our DFT code and VASP agreed within 0.05 eV on a centre and 1 point on a share nine times in ten, but another choice of orbitals often changes a share by 10 to 60% of itself, and typically moves a centre by 0.1 eV, or by 0.3 for an early metal's d and 0.7 for a metal's p."}, "notes": ["Our DFT code projects the states on free atoms' orbitals, made orthogonal by Löwdin's method, and our own script averages over energy, so counts and shares are approximate.", "A shell's centre is the mean energy of the middle 80% of its filled states, over all its element's atoms, and its marks are the means around their 10% and 90% points. Its count includes its share of the bonds, so a formally empty shell has one too.", "What a shell has below the lowest energy that is counted, as in the 2s bands of N, O and F, is left out, so its count can be short.", "Energies are from the valence-band top, and states are counted down to −12 eV, or −17 for Tl 6s and Te 5s. A shell may have gaps between its marks, so its centre is a mean and needn't be a level. Weight in a distant band can pull a mark far out, and the centre too.", "The shares of the highest filled and the lowest empty state are means over any states that are degenerate with them. Those within 0.3 eV can differ, since a flatter band nearby can outweigh that state.", "The rest of the states lies in shells that aren't named, such as most elements' outer s, or in no orbital, as between the atoms. Most metals' empty p shells aren't projected on, so their neighbours' counts and shares take in part of that weight.", "These states are calculated without spin–orbit coupling, which would split Te 5p and Tl 6p.", "The remaining notes are on the crystal's structure and ground state.", "r²SCAN+rVV10 puts Cu's and Ag's filled d levels too high, so such a compound's gap is typically 0.8 to 1.5 eV too narrow, and can close.", "With spin–orbit coupling a gap in r²SCAN+rVV10 is usually too narrow, so it needn't be nearer the real one than the gap without."], "caution": "The crystal's structure or ground state is in some doubt; see the notes after the results.", "values": {"filled_shells": {"Tl 6s": {"electrons_per_atom": 1.7, "centre_eV": -3.3, "lower_mark_eV": -6.1, "upper_mark_eV": -0.3}, "Tl 6p": {"electrons_per_atom": 0.8, "centre_eV": -3.24, "lower_mark_eV": -6.1, "upper_mark_eV": -0.8}, "Ag 4d": {"electrons_per_atom": 9.9, "centre_eV": -1.69, "lower_mark_eV": -3.3, "upper_mark_eV": -0.5}, "Te 5s": {"electrons_per_atom": 1.3, "centre_eV": -8.67, "lower_mark_eV": -10.3, "upper_mark_eV": -1.8}, "Te 5p": {"electrons_per_atom": 2.0, "centre_eV": -4.37, "lower_mark_eV": -6.2, "upper_mark_eV": -1.4}, "O 2p": {"electrons_per_atom": 5.0, "centre_eV": -2.97, "lower_mark_eV": -5.9, "upper_mark_eV": -0.6}}, "shares_within_0.3_eV_of_the_valence_band_top_percent": {"O 2p": 45, "Ag 4d": 37, "Tl 6s": 11, "Te 5p": 2, "Tl 6p": 2, "Te 5s": 1, "the rest": 2}, "shares_within_0.3_eV_of_the_conduction_band_bottom_percent": {"Tl 6p": 36, "Te 5p": 26, "O 2p": 15, "Tl 6s": 2, "Ag 4d": 1, "Te 5s": 1, "the rest": 19}, "shares_of_the_highest_filled_state_percent": {"O 2p": 47, "Ag 4d": 42, "Tl 6s": 6, "Te 5p": 2, "Tl 6p": 1, "Te 5s": 1, "the rest": 2}, "shares_of_the_lowest_empty_state_percent": {"Tl 6p": 35, "Te 5p": 29, "O 2p": 13, "Tl 6s": 2, "Ag 4d": 1, "Te 5s": 1, "the rest": 18}}, "structure": {"cell": {"a": 11.119, "b": 14.885, "c": 5.036}, "sites": [["Tl", "8c", 0.1172, 0.0915, 0], ["Ag", "8c", 0.1138, 0.2385, 0.4719], ["Te", "8c", 0.133, 0.3961, 0.9539], ["O", "8c", 0.1082, 0.2721, -0.0046], ["O", "8c", 0.1532, 0.3941, 0.5825], ["O", "8c", 0.2019, 0.0995, 0.536]], "relaxed_in": "r²SCAN+rVV10", "starting_structure": "a calculated one from the Materials Project"}, "ground_state": {"method": "r²SCAN+rVV10", "program": "our DFT code", "energy_above_hull_meV_per_atom": 50, "magnetic_order": "none"}, "notes_on_the_results": {"notes": ["The remaining notes are on the crystal's structure and ground state.", "The ground state's band edges weren't searched for again with spin–orbit coupling, so its gap with that may be too wide."]}, "run_times": {"this_property": ["Our DFT code, r²SCAN+rVV10 single point with density of states (24 atoms, 6×6×6 k-mesh, 12×12×12 k-mesh for the density of states): 4.3 min on 16 vCPUs (AMD EPYC)."]}}